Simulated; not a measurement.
{"formula": "MnUF6·3H2O", "space_group": "C2/c", "property": "magnetic ordering temperature, exchange couplings and magnons", "method": {"name": "r²SCAN+U (U = 1.7 eV on Mn and 1 eV on uranium) fit to collinear orders' energies, with a classical Monte Carlo", "program": "The DFT code and UppASD 6.0.2", "known_error": "On oxides and fluorides with a U it was mostly too low, and came within a quarter of the measured ordering temperature for 7 of 9 in our first test but only 1 of 11 in a second, where it gave 0.1 to 2 times the measured one, and it was far too high for a ferromagnetic iodide."}, "notes": ["The couplings are from the energies of collinear orders, with the relaxed crystal held. 14 runs were made, in cells of up to 68 atoms. The k-meshes have 18 to 36 points.", "The Curie–Weiss temperature is much rougher than an ordering temperature, and can have the wrong sign where couplings compete.", "With a U the couplings and magnons may still be too strong. Classical spins order too low, which can hide that in the temperature.", "The remaining notes are on the crystal's structure and ground state.", "The ground state's moments on uranium are the spins alone, without the orbital moments that spin–orbit coupling brings. The real moments on uranium, and their order, may be quite different, or they may vanish.", "In our tests on five chlorides and bromides, the gap in r²SCAN with a U was up to 1.5 eV too narrow. We have tested no fluoride, whose gap may be several eV too narrow.", "With spin–orbit coupling a gap in r²SCAN+U is usually too narrow, so it needn't be nearer the real one than the gap without.", "r²SCAN+U can choose the wrong magnetic order, or give one to a crystal that really has none."], "caution": "Some of these results are doubtful; see the notes after them.", "values": {"curie_temperature_K": null}, "structure": {"cell": {"a": 12.261, "b": 6.976, "c": 8.084, "beta": 92.8}, "sites": [["Mn", "4c", 0.25, 0.25, 0], ["U", "4e", 0, 0.0205, 0.25], ["O", "4e", 0, 0.3804, 0.25], ["O", "8f", 0.1763, 0.4715, 0.5735], ["H", "8f", 0.056, 0.4594, 0.2024], ["H", "8f", 0.1394, 0.3669, 0.5135], ["H", "8f", 0.227, 0.4091, 0.6538], ["F", "8f", 0.0716, 0.1299, 0.5057], ["F", "8f", 0.1148, 0.2124, 0.8368], ["F", "8f", 0.1703, 0.1442, 0.2048]], "relaxed_in": "r²SCAN+U (U = 1.7 eV on Mn and 1 eV on uranium)", "starting_structure": "a measured one from the Crystallography Open Database"}, "ground_state": {"method": "r²SCAN+U", "program": "dft", "energy_above_hull_meV_per_atom": 0, "magnetic_order": "ferromagnetic"}, "notes_on_the_results": {"notes": ["Because of the f moments of U, none of the figures below is given as a value.", "They are fitted to E = −Σ J e·e over pairs of unit vectors, so a positive J favours parallel spins. There are 7 couplings, out to 6.8 Å, which take in those of longer bonds. Of the couplings, 3 are too small to tell from none, and taken as none. The fit misses the energies by 0.02 meV per spin, where those energies span 6.0 meV per spin. The spins are Mn 5.0 and U 2.0 μB, by the orders' net moments. Spin–orbit coupling is left out, and the functional describes the f moments of U badly, so what follows may be far from the truth.", "The chief couplings in meV, each with the first atom's number of such neighbours: U–U −0.16 (2 at 4.05 Å); Mn–U +1.90 (2 at 4.05 Å), +1.07 (2 at 4.08 Å); Mn–Mn +0.02 (4 at 5.34 Å).", "All of one atom's couplings add up to: Mn +6.01, U +5.63 meV.", "In the model this order is stable against every small turn, so no spiral, canting or other order lies lower.", "In a classical Monte Carlo (UppASD) it orders at 13 K, against 23 K in mean field. The Curie–Weiss temperature is +16 K.", "Magnons, by UppASD's linear spin-wave theory without anisotropy: their band is 8.3 meV wide, and the stiffness D of ħω = Dq² is 7.6 meV Å², the geometric mean of three principal values that run from 4.8 to 16. That is an exchange stiffness A of 0.12 pJ/m.", "With the same couplings, quantum spins that all had one S would have mean-field and Curie–Weiss temperatures (S + 1)/S times as large as these classical ones. But the model's moments differ in size, and if the real spins do too, no such factor holds."]}, "run_times": {"this_property": ["r²SCAN+U single point, 14 runs (spin-polarised): from 26 s (34 atoms, 36 k-points) to 1.7 min (68 atoms, 18 k-points) on 16 vCPUs (AMD EPYC), summing to 15 min.", "UppASD, classical Heisenberg Monte Carlo temperature scan with the model's ground state and spin waves (4 spins and 14 couplings per cell, supercells of some thousands of spins): 15 s on 16 vCPUs (Intel Xeon).", "Together these used 4.0 vCPU-hours."]}}